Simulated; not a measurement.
{"formula": "Cs2Li2SnCl6", "space_group": "C2/m", "property": "band gap", "method": {"name": "HSE06, without phonons or spin–orbit coupling, but for the values that name the coupling", "program": "dft"}, "notes": ["HSE06's band edges were sought on its k-mesh, at points where the ground state's bands lie at or near their edges, and where its own levels pointed to a narrower gap. So a place that symmetry doesn't fix is usually taken from those bands, and is only rough.", "The change that spin–orbit coupling makes to the gap is from HSE06 made self-consistent with it.", "Coordinates of k are in the reciprocal axes of the conventional cell."], "structure": {"cell": {"a": 12.996, "b": 7.449, "c": 7.738, "beta": 116.19}, "sites": [["Cs", "4i", 0.219, 0, 0.6857], ["Li", "4i", 0.4318, 0, 0.2606], ["Sn", "2a", 0, 0, 0], ["Cl", "4i", 0.2422, 0, 0.1602], ["Cl", "8j", 0.0357, 0.252, 0.2923]], "relaxed_in": "r²SCAN+rVV10", "starting_structure": "a calculated one from the Alexandria database"}, "values": {"band_gap_eV": 4.21, "gap_type": "indirect", "valence_top_at": "near k = (0.02, 0.44, −0.49)", "conduction_bottom_at": "zone-boundary point k = (0.5, 0.5, 0)", "least_direct_gap_eV": 4.46, "least_direct_gap_at": "zone-boundary point k = (0.5, 0.5, 0)", "band_gap_with_spin_orbit_eV": 4.16, "least_direct_gap_with_spin_orbit_eV": 4.4}, "ground_state": {"method": "r²SCAN+rVV10", "program": "dft", "energy_above_hull_meV_per_atom": 74, "band_gap_eV": 3.63, "band_gap_with_spin_orbit_eV": 3.57, "magnetic_order": "none"}, "notes_on_the_results": {"on_the_method": {"known_error": "In our tests on ten ionic halides to which it gave 4 to 6 eV, HSE06 was 1.1 to 2.6 eV narrower than the measured band gap."}}, "run_times": {"this_property": ["HSE06 single point with band energies, 2 runs (11 atoms): 10 s (3×3×3 k-mesh, bands at 8 k-points) and 14 s (16 k-points, bands at 2 k-points) on 16 vCPUs.", "HSE06+SOC single point with band energies (11 atoms, 16 k-points, bands at 2 k-points): 1.7 min on 16 vCPUs (Intel Xeon).", "Together these used 33 vCPU-minutes."]}}